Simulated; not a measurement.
{"step": "Zn(C2H5)Cl* → ZnCl* + C2H5*", "face": "W(110)", "about": "Part of a network of reactions for the thermal atomic layer deposition of W on itself. The slab was cut from the crystal at rev-vdW-DF2's lattice (a = 3.172 Å), and is 6.7 Å thick, with its lowest 50% of atoms held. In rev-vdW-DF2's tests of this slab with Cl, CO and an adatom, a finer k-mesh than the energies' moved an energy of adsorption by up to 0.04 eV (2.1%), a wider cell (where the site was the same) by 0.010 eV (0.5%), and more held layers by 0.02 eV (0.8%), where the percentages are of those energies' mean size.", "method": "Plane-wave PAW DFT in our DFT code. rev-vdW-DF2 made the structures and vibrations, from starts that learned potentials proposed, and r²SCAN+rVV10, optB88-vdW and RPBE are single points on those structures. optB88-vdW is close kin to rev-vdW-DF2, so their agreement shows little, and RPBE has no dispersion, so it binds large fragments too weakly. A star marks what is adsorbed. Each fragment is alone in its cell on a clean face, where a film that grows is crowded and rough. Energies are electronic, with no zero-point energy unless they say so. The slab is W64, with its lowest 32 atoms held, in a cell of 1.14 nm² by 30 Å, with a dipole correction. Its k-mesh is 3×3 for structures and 3×3 for energies, which are extrapolated from a Gaussian smearing of 0.2 eV. Each energy had a search for lower electronic states. rev-vdW-DF2's also tested for a magnet, and the other methods have spin only where it found one. Reactants and products are each at their lowest found, and apart, from runs that aren't among those timed here.", "search": "The learned potential PET-MAD began 36 scans and 80 guesses with the bonds half made, and refined the lowest. Another learned potential climbed from 32 copies of the lowest tops.", "known_errors": ["Against 9 binding energies of H, O and small molecules on Ru, Rh and Ir, derived from measurements, the mean absolute error was 0.33 eV (29% of the mean size) in rev-vdW-DF2, 0.49 (43%) in r²SCAN+rVV10, 0.33 (29%) in optB88-vdW and 0.29 (25%) in RPBE. In rev-vdW-DF2, all of them were too strong. RPBE's error is mostly that of NH₃ and two alkanes, which it binds too weakly or not at all. In rev-vdW-DF2, 7 differences between them of over 0.2 eV (0.61 on average) were 25% off, and 100% had the right sign. So rev-vdW-DF2 missed our pass mark (0.2 eV and 25%, with differences under 50% off and 85% right in sign). Trends between faces are barely tested. No measured case had a halogen, a precursor or a large ligand, or was on Mo or a compound.", "In all 26 whole reactions that were checked against tabulated enthalpies (of metal halides, carbonyls and RuO₄), all four methods put the way from the gaseous precursor to the film too far uphill, by a mean 1.6 to 1.9 eV a molecule (47% to 57% of the mean size). Their spread doesn't show this error, and how it's shared among the steps is unknown.", "A random 162 steps were searched again on PET-MAD alone, about three times as hard and from another seed. In rev-vdW-DF2 its top was over 0.1 eV lower (about 14% of a typical barrier) in 24, and that much higher in 11. Only 10 of the lower ones were converged saddles that lead to the products, and those were at most 0.5 eV lower.", "As a test of the program alone, VASP made r²SCAN+rVV10 single points on the same structures for 1099 steps of smaller fragments without spin. Its barriers differed from our DFT code's by a mean 0.004 eV (0.6% of their mean size), and by at most 0.03."], "outcome": "Its barrier is unknown, which doesn't show that the step is slow. DFT converged no saddle on the lowest proposed path, and gave no sound estimate of its top.", "notes": ["Zn(C2H5)Cl* has no energy, as it relaxed to Zn(C2H5)* + Cl*."], "run_times": ["a search for a fragment's poses with the learned potential PET-MAD (73 atoms): 524 s on 16 vCPUs (Intel Xeon).", "a search for a step's saddles with the learned potential PET-MAD (73 atoms): 2,525 s on 16 vCPUs (Intel Xeon).", "rev-vdW-DF2 search for a saddle and its ends in our DFT code, with the learned potential PET-MAD choosing the steps (73 atoms): 3,427 s on 16 vCPUs (AMD EPYC).", "rev-vdW-DF2 relaxation of a slab in our DFT code (64 atoms): 78 s on 16 vCPUs (Intel Xeon).", "rev-vdW-DF2 single point on a slab in our DFT code, with a search for lower electronic states, 2 runs (64 atoms): 45 to 855 s each on 16 vCPUs (AMD EPYC, Intel Xeon).", "r²SCAN+rVV10 single point on a slab in our DFT code, with a search for lower electronic states (64 atoms): 330 s on 16 vCPUs (Intel Xeon).", "optB88-vdW single point on a slab in our DFT code, with a search for lower electronic states (64 atoms): 65 s on 16 vCPUs (AMD EPYC).", "RPBE single point on a slab in our DFT code, with a search for lower electronic states (64 atoms): 104 s on 16 vCPUs (Intel Xeon).", "searches for saddles and their ends with a learned potential, and not DFT (73 atoms): 19 s on one shared H100.", "rev-vdW-DF2 relaxation of a held top in our DFT code, with the learned potential PET-MAD choosing the steps (73 atoms): 383 s on 16 vCPUs (Intel Xeon)."]}